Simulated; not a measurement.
{"molecule": "HfH", "what": "How hafnium monohydride ionises, takes up an electron and breaks into ions, in the gas", "formula": "HHf", "about": "Each species is calculated as one molecule in vacuum, in its lowest form found. Molecules are chosen to fill series, and some have never been made.", "series": ["The ions of MH, in the gas", "The ions of HfX, in the gas", "The ions of HfCpₙH, in the gas", "The ions of HfHₙ, in the gas", "The ions of HfHFₙ, in the gas", "The ions of HfHClₙ, in the gas", "The ions of HfH(NMe2)ₙ, in the gas", "Ions by the loss of H from MH, in the gas", "Ions by the loss of X from HfX, in the gas", "Ions by the loss of H from HfCpₙH, in the gas", "Ions by the loss of H from HfHₙ, in the gas", "Ions by the loss of H from HfHFₙ, in the gas", "Ions by the loss of H from HfHClₙ, in the gas", "Ions by the loss of H from HfH(NMe2)ₙ, in the gas"], "method": {"program": "PySCF 2.15.1, with density fitting. Our own code converges most of its orbitals, by direct minimisation, moves the atoms, and does some of its sums in a faster order.", "structures": "Relaxed in ωB97X-D3(BJ) and def2-TZVP (def2-SVP on C and H past 12 atoms), with core potentials beyond Kr, and with diffuse s and p functions for an anion. Differences of its forces gave the harmonic vibrations. Hirshfeld's charges and spins rest on spherical, spin-restricted Hartree–Fock atoms in their ground configurations, with fractional fillings.", "search": "A neutral's shapes, conformers and spins were searched with the learned potential OrbMol-v2, and then with DFT. Each ion was relaxed in its likely spins, first in def2-SVP, from the neutral's structure, from forms that the potential proposed and, with up to 8 atoms, from stretched and bent ones. It's the lowest form that any start reached, even if its bonds changed. Other isomers weren't searched for, and may lie lower.", "energies": "Differences of single points on those structures, with all electrons and scalar relativity (X2C), in x2c-TZVPPall with diffuse s, p and d functions (on H, x2c-TZVPall with a diffuse s). Each electronic state is the lowest found in ωB97X-D3(BJ), and the other methods start from it. Open shells are unrestricted, and so is a singlet where that was found to lower it. The main method is ωB97M-V, whose VV10 term is added after convergence, and B2GP-PLYP is a double hybrid. Each species has the spin that is lowest in ωB97M-V, unless all three other functionals put another lower. PBE0, and r²SCAN more so, tend to spread a hole or an extra electron too widely, which makes such ions too stable. An anion counts only if it holds its electron, in ωB97M-V and at its own structure, since the energy of one that doesn't depends on the basis.", "CCSD(T)": "On BHandHLYP's determinant of the same state, in x2c-QZVPPall with diffuse s to f functions (on H, x2c-TZVPPall with diffuse s and p). The empty orbitals are cut to the natural ones with fillings over about 10⁻⁴, and MP2 adds the rest. The valence is correlated, with the outer core of groups 1 to 12 and the filled d shell of groups 13 and 14. It isn't extrapolated to a complete basis.", "shared_terms": "Every method's value includes the same spin–orbit shift, from two-component X2C with Boettger's screening, in a split-valence basis, with 30% exact and 70% non-collinear Slater exchange, whose spin part is scaled where a transition metal's spin would otherwise change. In tests that scaling itself lowered a state by up to 0.14 eV (2% of an ionisation energy), and which states had it isn't recorded. The shift can also miss much of a degenerate level's lowering, which matters most in small radicals of heavy metals. Adiabatic values and thresholds are for 0 K, with the same unscaled zero-point energies. Vertical ones have none. An affinity is positive where the anion lies below the neutral.", "neutrals_whose_search_was_refined_in_PBE0-D3(BJ)_in_dft": ["HfH"]}, "checks_against_measurements": ["On 24 measured vertical ionisation energies of transition metals' compounds (d⁰ and d¹⁰ halides and oxides, metallocenes and two carbonyls), ωB97M-V is off by a mean of 0.22 eV (2.3%), which passes the limit of 5% that was set beforehand, as do its trends. It had no case like this one, so this counts as unchecked.", "On 23 measured adiabatic ionisation energies of transition metals' compounds (small oxides, carbonyls, Cp compounds and three monofluorides), ωB97M-V is off by a mean of 0.22 eV (2.9%), which passes the limit of 5% that was set beforehand, as do its trends. It had no case like this one, so this counts as unchecked.", "On 36 measured adiabatic electron affinities of transition metals' compounds (mostly oxides and carbonyls, with only two halides), ωB97M-V is off by a mean of 0.20 eV (9.8%), which passes the limit of 12% that was set beforehand, as do its trends. Its mean signed error is -5.6%, and its largest is 0.82 eV. Its differences between related molecules are 32% off, and 71 of the 72 that are clearly not zero have the right sign. The other methods' mean errors are PBE0-D3(BJ) 9.5% on 36, r²SCAN-D4 10.7% on 36, B2GP-PLYP-D3(BJ) 18.5% on 36, CCSD(T) 4.9% on 30.", "On 14 measured vertical detachment energies (two thirds of them of metal halides' closed-shell anions), ωB97M-V is off by a mean of 0.13 eV (2.7%), but that is too few to judge. It gave no value for 1 more. Its mean signed error is -2.0%, and its largest is 0.22 eV. Its differences between related molecules are 17% off, and 5 of the 5 that are clearly not zero have the right sign. The other methods' mean errors are PBE0-D3(BJ) 11.1% on 14, r²SCAN-D4 15.0% on 14, B2GP-PLYP-D3(BJ) 5.4% on 14, CCSD(T) 1.2% on 14.", "On 16 measured thresholds of dissociative ionisation (of halomethanes, three hydrides and three carbonyls), ωB97M-V is off by a mean of 0.25 eV (2.1%), which passes the limit of 3% that was set beforehand, as do its trends. It had no case like this one, so this counts as unchecked.", "Vertical affinities and the other thresholds have no check of their own."], "check_of_the_search": "120 of these molecules, of up to 25 atoms, were drawn at random and calculated again from other starts, with twice the search. Of 63 main-group ones, 59 kept their ionisation energies and adiabatic affinity within 0.05 eV (about 0.5% of an ionisation energy), and in 1 a value changed by over 0.2 eV or only one search found the ion. Of 57 with a transition metal, 54 kept their ionisation energies and adiabatic affinity within 0.05 eV (about 0.5% of an ionisation energy), and in none a value changed by over 0.2 eV or only one search found the ion.", "check_in_a_second_code": "Psi4 1.11 repeated ωB97M-V's single points for 56 small molecules drawn at random, from its own first guess and with no search for the electronic state. Of 99 adiabatic ionisation energies and affinities, 88 agree within 0.02 eV (about 0.2% of an ionisation energy, or 1% of an affinity), and 9 differ by over 0.1 eV. In 8 of those Psi4's total energies are the higher, as they would be if it stopped in a higher state. The median difference is 0.3 meV. ", "doubts": ["One determinant may give only part of the spin–orbit lowering of the free Hf, so thresholds that produce it may be too high.", "One determinant may give only part of the spin–orbit lowering of the free Hf⁺, so thresholds that produce it may be too high.", "Some of these results are doubtful; see the notes after them."], "ionisation": {"vertical_ionisation_energy": {"eV": {"ωB97M-V": 6.85, "PBE0-D3(BJ)": 6.8, "r²SCAN-D4": 6.84, "B2GP-PLYP-D3(BJ)": 6.81, "CCSD(T)": 6.91}, "agreement": "They agree on its sign, and span 0.11 eV (2% of ωB97M-V's).", "of_which_eV": {"spin–orbit": 0.14}}, "adiabatic_ionisation_energy": {"eV": {"ωB97M-V": 6.77, "PBE0-D3(BJ)": 6.74, "r²SCAN-D4": 6.78, "B2GP-PLYP-D3(BJ)": 6.75, "CCSD(T)": 6.86}, "agreement": "They agree on its sign, and span 0.12 eV (2% of ωB97M-V's).", "of_which_eV": {"zero-point": 0.01, "spin–orbit": 0.11}}, "the_ion's_relaxation_from_the_neutral's_structure_in_ωB97M-V_eV": -0.06, "the_orbital_that_is_emptied_in_ωB97M-V": {"percent_on": {"Hf 5d": 89, "beyond the free atoms' filled and partly filled shells": 10}, "rms_radius_Å": 1.4, "note": "One of the two states is a broken-symmetry singlet, which can make this orbital too local.", "without_that_electron_it_is_a": "singlet"}}, "attachment": {"vertical_electron_affinity": {"eV": {"ωB97M-V": 0.21, "PBE0-D3(BJ)": 0.47, "r²SCAN-D4": 0.54, "B2GP-PLYP-D3(BJ)": 0.24, "CCSD(T)": 0.3}, "agreement": "They agree on its sign, and span 0.33 eV (157% of ωB97M-V's).", "of_which_eV": {"spin–orbit": 0.05}}, "adiabatic_electron_affinity": {"eV": {"ωB97M-V": 0.22, "PBE0-D3(BJ)": 0.45, "r²SCAN-D4": 0.51, "B2GP-PLYP-D3(BJ)": 0.23, "CCSD(T)": 0.31}, "agreement": "They agree on its sign, and span 0.29 eV (132% of ωB97M-V's).", "of_which_eV": {"zero-point": 0.02, "spin–orbit": 0.0}}, "anion's_vertical_detachment_energy": {"eV": {"ωB97M-V": 0.34, "PBE0-D3(BJ)": 0.58, "r²SCAN-D4": 0.64, "B2GP-PLYP-D3(BJ)": 0.36, "CCSD(T)": 0.4}, "agreement": "They agree on its sign, and span 0.30 eV (88% of ωB97M-V's).", "of_which_eV": {"spin–orbit": 0.05}}, "the_ion's_relaxation_from_the_neutral's_structure_in_ωB97M-V_eV": -0.03, "the_extra_electron's_orbital_in_the_relaxed_anion_in_ωB97M-V": {"percent_on": {"Hf 5d": 94, "beyond the free atoms' filled and partly filled shells": 6}, "rms_radius_Å": 1.7, "without_that_electron_it_is_a": "doublet"}}, "breaking": {"a_threshold_is": "The least energy that an electron has to bring, for two parts at rest in their lowest forms. An ion can appear later than that, since no barrier or rate of breaking is calculated, and attachment happens only at the molecule's resonances, which aren't calculated either. A negative threshold means that the step gives out energy. To break a bond into neutrals or an ion pair, an electron usually has to excite the molecule first, which can take several eV more than the energy given. Only the breaks that are listed were calculated, and another, such as one within a ligand or the loss of H2 or HX, may need less.", "breaks": [{"parts": [{"species": "Hf", "name": "hafnium atom", "spins": {"Hf": "triplet", "Hf⁺": "doublet"}, "in_ωB97M-V_eV": {"adiabatic ionisation energy": 6.46}, "notes": ["No form of Hf⁻ was found that holds its electron and lies less than 1 eV above Hf, in ωB97X-D3(BJ) and without zero-point energy."]}, {"species": "H", "name": "hydrogen atom", "spins": {"H": "doublet", "H⁺": "singlet", "H⁻": "singlet"}, "in_ωB97M-V_eV": {"adiabatic ionisation energy": 13.45, "adiabatic electron affinity": 0.76}}], "thresholds": [{"bond dissociation energy at 0 K": "HfH → Hf + H", "eV": {"ωB97M-V": 2.76, "PBE0-D3(BJ)": 2.65, "r²SCAN-D4": 2.8, "B2GP-PLYP-D3(BJ)": 2.65, "CCSD(T)": 2.8}, "agreement": "They agree on its sign, and span 0.15 eV (5% of ωB97M-V's).", "of_which_eV": {"zero-point": -0.1, "spin–orbit": 0.07}}, {"dissociative ionisation": "e⁻ + HfH → Hf⁺ + H + 2 e⁻", "eV": {"ωB97M-V": 9.21, "PBE0-D3(BJ)": 9.23, "r²SCAN-D4": 9.35, "B2GP-PLYP-D3(BJ)": 9.14, "CCSD(T)": 9.23}, "agreement": "They agree on its sign, and span 0.21 eV (2% of ωB97M-V's).", "of_which_eV": {"zero-point": -0.1, "spin–orbit": -0.11}, "dissociation_energy_of_HfH⁺_into_these_in_ωB97M-V_eV": 2.44}, {"dissociative ionisation": "e⁻ + HfH → Hf + H⁺ + 2 e⁻", "eV": {"ωB97M-V": 16.21, "PBE0-D3(BJ)": 16.29, "r²SCAN-D4": 16.41, "B2GP-PLYP-D3(BJ)": 16.23, "CCSD(T)": 16.4}, "agreement": "They agree on its sign, and span 0.20 eV (1% of ωB97M-V's).", "of_which_eV": {"zero-point": -0.1, "spin–orbit": 0.07}, "dissociation_energy_of_HfH⁺_into_these_in_ωB97M-V_eV": 9.44}, {"dissociative attachment": "e⁻ + HfH → Hf + H⁻", "eV": {"ωB97M-V": 1.99, "PBE0-D3(BJ)": 2.07, "r²SCAN-D4": 2.13, "B2GP-PLYP-D3(BJ)": 2.14, "CCSD(T)": 2.08}, "agreement": "They agree on its sign, and span 0.15 eV (8% of ωB97M-V's).", "of_which_eV": {"zero-point": -0.1, "spin–orbit": 0.07}, "dissociation_energy_of_HfH⁻_into_these_in_ωB97M-V_eV": 2.21}, {"ion pair": "e⁻ + HfH → Hf⁺ + H⁻ + e⁻", "eV": {"ωB97M-V": 8.45, "PBE0-D3(BJ)": 8.65, "r²SCAN-D4": 8.67, "B2GP-PLYP-D3(BJ)": 8.63, "CCSD(T)": 8.51}, "agreement": "They agree on its sign, and span 0.22 eV (3% of ωB97M-V's).", "of_which_eV": {"zero-point": -0.1, "spin–orbit": -0.11}}]}], "notes": ["In ωB97M-V the lowest dissociative ionisation here is e⁻ + HfH → Hf⁺ + H + 2 e⁻, at 9.21 eV. It's the lowest in the other methods too."]}, "structures": [{"species": "HfH", "spin": "doublet", "⟨S²⟩_in_ωB97M-V": 0.77, "in_ωB97X-D3(BJ)": {"parts": [{"part": "Hf", "count": 1, "Hirshfeld_charge_e": 0.2, "Hirshfeld_spin": 1.01}, {"part": "H", "count": 1, "distances_Å": {"Hf–H": 1.844}, "Hirshfeld_charge_e": -0.2, "Hirshfeld_spin": -0.01}], "zero_point_energy_eV": 0.104, "harmonic_wavenumbers_cm⁻¹": "1672", "atoms_Å": "Hf 0.000 0.000 0.000; H -0.010 0.659 1.722"}}, {"species": "HfH⁺", "spin": "singlet", "⟨S²⟩_in_ωB97M-V": 0.5, "spins_relaxed": ["singlet", "triplet"], "electronic_energies_of_other_low_spins_over_this_one_eV": {"triplet": {"ωB97M-V": 0.26, "PBE0-D3(BJ)": 0.07, "r²SCAN-D4": 0.05, "B2GP-PLYP-D3(BJ)": 0.14}}, "starts_relaxed": {"by DFT": 8}, "in_ωB97X-D3(BJ)": {"parts": [{"part": "Hf", "count": 1, "Hirshfeld_charge_e": 1.09, "Hirshfeld_spin": 0.0}, {"part": "H", "count": 1, "distances_Å": {"Hf–H": 1.771}, "Hirshfeld_charge_e": -0.09, "Hirshfeld_spin": 0.0}], "zero_point_energy_eV": 0.118, "harmonic_wavenumbers_cm⁻¹": "1903", "atoms_Å": "Hf 0.000 0.000 0.000; H -0.001 0.620 1.658"}}, {"species": "HfH⁻", "spin": "triplet", "⟨S²⟩_in_ωB97M-V": 2.02, "spins_relaxed": ["singlet", "triplet", "quintet"], "electronic_energies_of_other_low_spins_over_this_one_eV": {"singlet": {"ωB97M-V": 0.21, "PBE0-D3(BJ)": 0.21, "r²SCAN-D4": 0.14, "B2GP-PLYP-D3(BJ)": 0.11, "note": "This is a mixture of spins (⟨S²⟩ is 1.00 in ωB97M-V), so the pure singlet's gap may differ much. It's probably about twice as large."}}, "starts_relaxed": {"by DFT": 9}, "in_ωB97X-D3(BJ)": {"parts": [{"part": "Hf", "count": 1, "Hirshfeld_charge_e": -0.7, "Hirshfeld_spin": 1.98}, {"part": "H", "count": 1, "distances_Å": {"Hf–H": 1.977}, "Hirshfeld_charge_e": -0.3, "Hirshfeld_spin": 0.02}], "zero_point_energy_eV": 0.079, "harmonic_wavenumbers_cm⁻¹": "1275", "atoms_Å": "Hf 0.000 0.000 0.000; H -0.008 0.749 1.830"}}], "notes_on_the_results": {"doubts": ["The spin–orbit shift, which is only rough for a transition metal's ions, is 0.14 eV for the vertical ionisation energy (and over 0.1 eV for the adiabatic ionisation energy and 2 thresholds).", "In ωB97M-V, HfH⁺ is a mixture of spins (⟨S²⟩ is 0.50, against 0.00 for a pure singlet), and no energy is corrected for that.", "In ωB97M-V, Hf⁺ is a mixture of spins (⟨S²⟩ is 0.91, against 0.75 for a pure doublet), and no energy is corrected for that.", "In ωB97M-V, HfH⁺ at the neutral's structure is a mixture of spins (⟨S²⟩ is 0.53, against 0.00 for a pure singlet), and no energy is corrected for that.", "In the reference determinant of B2GP-PLYP-D3(BJ), HfH at the anion's structure is a mixture of spins (⟨S²⟩ is 0.93, against 0.75 for a pure doublet), which makes B2GP-PLYP-D3(BJ) less sure."]}, "run_times": ["ωB97X-D3(BJ) relaxations of a neutral species, with its vibrations, and its single points in four functionals and with spin–orbit coupling, and its ions at that structure, its Hartree–Fock orbitals and its dipole in small fields, in PySCF, 3 runs (1 to 2 atoms): 6 to 302 s each on 4 vCPUs (AMD EPYC).", "CCSD(T) in a quadruple-zeta basis, in PySCF, 8 runs (1 to 2 atoms): 4 to 68 s each on 4 vCPUs (AMD EPYC, Intel Xeon).", "ωB97X-D3(BJ) relaxations of a cation, with its vibrations, and its single points in four functionals and with spin–orbit coupling, in PySCF, 3 runs (1 to 2 atoms): 4 to 115 s each on 4 vCPUs (AMD EPYC).", "ωB97X-D3(BJ) relaxations of an anion, with its vibrations, and its single points in four functionals and with spin–orbit coupling, in PySCF, 2 runs (1 to 2 atoms): 4 to 277 s each on 4 vCPUs (AMD EPYC).", "ωB97X-D3(BJ) relaxations of an anion, in PySCF (1 atoms): 20 s on 4 vCPUs (AMD EPYC).", "a repeat of two charges' ωB97M-V single points, for the orbital between them, in PySCF (2 atoms): 22 s on 4 vCPUs (AMD EPYC)."]}